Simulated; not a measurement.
{"formula": "LiTaO3", "space_group": "R3c", "property": "the band gap in LAK, TASK, mTASK or HLE17, semilocal stand-ins for a hybrid", "method": {"name": "a meta-GGA made for gaps, starting from the crystal as relaxed in r²SCAN", "program": "VASP 6.6.1", "settings": {"functional": "TASK"}, "run_in": "TASK", "in_general": "Each meta-GGA is self-consistent on the ground state's structure and magnetic order, without spin–orbit coupling. Against measured gaps, our mean signed errors for s–p semiconductors and for insulators over 4.5 eV were: TASK +0.1 and −0.5 eV, mTASK +0.4 and +0.5, LAK −0.2 and −2.4, HLE17 −0.3 and −1.7, and r²SCAN −0.6 and −2.5. All were low for oxides with empty d shells, and TASK averaged −0.7 in oxides and fluorides. VASP gives the levels, and our own scripts find the band edges. Any check in GPAW calls Libxc through a wrapper of our own for LAK and HLE17, and makes some of its PAW files afresh."}, "values": {"band_gap_in_TASK_in_eV": 4.96, "excess_of_the_least_direct_gap_over_the_band_gap_in_TASK_in_eV": 0.03}, "structure": {"cell": {"a": 5.136, "c": 13.8}, "sites": [["Li", "6a", 0, 0, 0], ["Ta", "6a", 0, 0, 0.2168], ["O", "18b", 0.0471, 0.3437, 0.2856]], "relaxed_in": "r²SCAN", "starting_structure": "a measured one from the Crystallography Open Database"}, "notes_on_the_results": {"notes": ["Band gap in TASK, by VASP, on the structure that r²SCAN gave: 4.96 eV, indirect, from a point near k = (0.03, 0, 0.43) to Γ. At their nearest, the two edges' k-points lie 0.20 Å⁻¹ apart. The least direct gap is 4.99 eV, at Γ. Here k is in the reciprocal axes of the conventional cell.", "Band gap in r²SCAN itself, by our DFT code in the ground state: 4.36 eV, indirect, from a point near k = (0.01, 0.03, 0.47) to Γ."]}, "run_times": {"this_calculation": ["VASP, TASK ground state and band-edge search (10 atoms, 108 k-points): 1.8 min on 16 vCPUs (AMD EPYC)."]}}